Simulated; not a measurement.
{"material": "amorphous SiO₂/largely crystalline HfO₂ with an oxide layer of 75% Ac and 25% Y", "family": "dipole layers between amorphous silica and largely crystalline hafnia", "design": {"dopant": "Y", "codopant": "Ac", "share": 75}, "added_cations_1e14_per_cm2": {"Ac": 5.44, "Y": 1.81}, "method": "Learned potentials made this structure. NEP89 quenched the two films, and PET-MAD relaxed them, and then, with every mass set to 25 u, melted the middle of the stack at 5000 K, held it at 3200 K for 4.5 ps, cooled it to 1400 K in 9 ps and then to 100 K, and relaxed it. r²SCAN at 500 eV (PAW, Γ point, dipole correction) then relaxed it for up to 12 steps, towards 0.12 eV/Å. Atoms tagged 0 stayed where the potentials put them, and those tagged 2 moved as one body. The undoped stacks' and crystalline oxides' values were calculated beforehand in the DFT code, with the same PAW files. A threshold shift is the vacuum step of a blank, which is the same stack with a layer of HfO₂, less this stack's.", "check_against_measurements": "This method missed its check: for six elements, differences between mean shifts were 0.32 V off, where 0.25 was allowed and predicting no change gives 0.44. That supports a large change's direction, and not its size. The other quantities are unchecked. No measured shift was compared for Ac. Measured with Y alone, in other stacks: −0.14 V for 0.1 nm of its oxide, and −0.22 V for 0.7 nm (Zheng et al., IEEE Transactions on Electron Devices, 2022).", "limits": "There is no silicon channel, gate metal or fixed charge, and the layer was put at the interface by hand. The potentials have no explicit long-range electrostatics. PET-MAD's energies favour large dipoles more than r²SCAN's do, so it probably exaggerates differences between layers. The slab's free faces can set its gap. The melt's height is fixed by an assumed volume for each oxide, which the added thickness mostly repeats.", "note": "This is one small glass. Its step scatters from glass to glass by 0.6 to 1.2 V, depending on the layer, so only the mean of many is a prediction. A state's shares are as the DFT code divides it among the atoms, and another division would give other shares.", "zero_of_the_shifts": "The blank only adds HfO₂ to HfO₂, which should shift nothing, yet its vacuum step lies 0.26 ± 0.05 V from that of the stack with no layer, for an unknown cause. So the zero of these shifts is unsure by about that much, and those from the blank were mostly more negative than the measured ones.", "threshold_shift_of_all_cells_V": {"mean": -0.555, "standard_error": 0.07, "cells": 128, "mean_from_the_stack_with_no_layer": -0.291}, "r2SCAN": {"vacuum_step_hafnia_less_silica_eV": -1.244, "slab_gap_eV": 3.832, "highest_filled_state_shares": {"O": 0.95, "Si": 0.03, "Hf": 0.0, "Y": 0.0, "Ac": 0.02}, "lowest_empty_state_shares": {"O": 0.4, "Si": 0.0, "Hf": 0.6, "Y": 0.0, "Ac": 0.0}, "threshold_shift_V": -0.661, "largest_force_left_eV_per_angstrom": 0.101, "dopants": {"Ac": {"effective_coordination_number": 6.02, "oxygen_bond_angstrom": 2.538, "share_of_its_oxygens_on_Si": 0.57, "share_of_its_oxygens_on_Hf": 0.57}, "Y": {"effective_coordination_number": 6.4, "oxygen_bond_angstrom": 2.325, "share_of_its_oxygens_on_Si": 0.33, "share_of_its_oxygens_on_Hf": 0.75}}, "Si_O_Si_bridges": 41, "oxygens_on_one_Si": 14, "O_O_bonds": 0}, "structure_from_the_learned_potentials": {"cell_angstrom": [10.5, 10.5, 30.0], "elements": "O O O O O Si O Si O O O O Si O Si O Si O Si O O O O Si O Si Si Si O Si O O O Si O Si Si O Si Si O O Si O O Si O Si O O O O O O O Si Si O O O O Si O O O O O O Si O O Si O Hf O O O O Hf Hf O O Hf O O Hf O O Hf O Hf O O O O O Hf O Hf O O O O O O O Hf O O O Hf Hf Hf O O Hf O Hf Hf O O O Hf Hf Hf O O O O O O Hf Hf Hf O O Hf O O O O O O Hf O O O O O Y Ac O Ac O Ac Ac Ac O O O Y O Ac O", "tags": "00010111010101100110000000010110111000000010110111001100010111111011110112222121121122112121222212112222122121122112121222111122211211121111121211111111111111111111", "positions_angstrom": [[1.98, 3.914, 8.196], [7.871, 2.614, 8.314], [5.545, 5.747, 6.818], [5.308, 8.219, 10.719], [4.013, 0.08, 6.238], [2.658, 2.199, 11.558], [1.92, 7.454, 14.914], [8.523, 9.402, 13.91], [9.98, 6.447, 5.436], [5.757, 4.498, 10.919], [4.756, 4.007, 8.585], [7.514, 1.048, 15.734], [0.583, 4.335, 8.925], [7.343, 9.649, 9.982], [4.18, 8.833, 11.663], [0.914, 9.46, 9.175], [7.845, 2.907, 6.699], [9.351, 8.024, 13.415], [2.159, 10.331, 9.748], [8.814, 4.104, 6.177], [8.344, 1.584, 5.863], [6.611, 7.559, 8.495], [1.002, 4.284, 5.782], [5.262, 9.753, 6.854], [1.362, 9.98, 6.661], [8.335, 0.04, 6.386], [10.143, 5.045, 6.276], [8.42, 10.25, 11.083], [5.351, 8.254, 6.23], [3.521, 7.339, 14.457], [7.762, 10.159, 12.61], [2.798, 0.661, 8.489], [9.85, 9.587, 11.221], [3.949, 0.477, 13.632], [3.317, 1.844, 12.997], [9.176, 7.733, 6.074], [5.084, 4.227, 7.016], [10.095, 8.07, 7.371], [2.203, 3.553, 6.608], [0.196, 9.522, 7.726], [6.27, 3.27, 6.448], [4.989, 9.603, 8.441], [5.937, 1.04, 15.984], [9.394, 0.018, 7.641], [8.63, 1.32, 10.601], [4.419, 4.109, 10.15], [2.123, 1.965, 6.303], [1.828, 5.016, 11.445], [3.862, 2.64, 10.592], [6.831, 2.92, 12.745], [6.756, 10.362, 6.725], [8.835, 9.25, 5.457], [3.654, 7.9, 12.883], [4.612, 10.216, 12.366], [10.26, 2.956, 9.098], [2.582, 0.539, 6.89], [6.294, 7.138, 6.947], [2.906, 9.18, 10.673], [7.734, 7.048, 6.266], [3.697, 5.734, 14.352], [8.306, 3.854, 10.687], [7.105, 4.187, 11.771], [5.137, 1.075, 14.552], [1.663, 3.427, 11.887], [1.848, 0.943, 10.918], [10.331, 5.324, 7.879], [3.298, 5.16, 10.722], [0.753, 5.21, 10.258], [8.748, 2.647, 9.68], [1.521, 5.947, 12.696], [3.7, 4.014, 6.199], [6.096, 8.797, 9.414], [0.309, 2.452, 18.748], [1.79, 7.362, 23.036], [5.287, 0.679, 24.564], [0.039, 0.992, 22.738], [5.286, 3.486, 24.502], [1.481, 4.768, 20.203], [8.79, 2.112, 23.031], [7.23, 3.595, 20.389], [8.441, 5.62, 17.228], [1.787, 0.679, 24.559], [3.366, 3.724, 20.344], [7.366, 2.608, 18.613], [5.291, 8.739, 24.51], [5.29, 7.363, 23.041], [1.474, 5.123, 17.086], [0.077, 10.097, 19.061], [3.54, 10.028, 24.136], [1.874, 7.471, 20.827], [0.041, 10.03, 24.134], [8.994, 4.851, 20.298], [3.539, 0.993, 22.744], [8.79, 5.927, 24.561], [5.285, 5.925, 24.564], [7.043, 8.771, 22.559], [1.761, 0.91, 19.302], [0.039, 6.245, 22.742], [1.314, 2.863, 16.822], [7.201, 7.852, 18.762], [1.788, 5.926, 24.557], [3.539, 6.246, 22.741], [1.786, 3.486, 24.497], [7.039, 6.247, 22.749], [3.428, 10.302, 18.842], [3.533, 3.516, 22.547], [0.037, 4.775, 24.126], [7.319, 0.013, 19.293], [0.039, 8.766, 22.556], [8.782, 7.887, 20.84], [10.471, 3.452, 20.472], [3.535, 4.776, 24.128], [5.288, 2.112, 23.035], [8.785, 2.327, 20.927], [7.524, 3.848, 15.249], [7.041, 10.029, 24.14], [3.237, 2.452, 18.855], [1.788, 2.111, 23.028], [6.852, 8.981, 20.445], [1.792, 8.737, 24.505], [8.788, 3.488, 24.5], [0.034, 3.517, 22.543], [1.848, 6.18, 18.787], [7.045, 4.052, 17.15], [0.233, 8.65, 20.432], [10.5, 7.145, 18.941], [7.037, 3.52, 22.549], [7.039, 0.997, 22.75], [8.791, 8.738, 24.513], [2.97, 7.869, 18.398], [5.218, 7.64, 20.746], [7.037, 4.777, 24.133], [8.56, 6.414, 19.048], [3.533, 8.922, 20.422], [7.602, 8.779, 15.056], [8.794, 0.68, 24.561], [1.528, 5.33, 14.798], [1.752, 2.297, 20.932], [5.309, 2.797, 20.686], [10.066, 2.454, 16.161], [1.778, 0.915, 17.13], [3.548, 8.77, 22.554], [6.724, 5.121, 19.133], [8.79, 7.365, 23.042], [7.38, 5.442, 12.723], [9.762, 10.437, 14.254], [4.379, 8.006, 15.635], [1.831, 10.021, 20.82], [5.536, 2.485, 16.662], [5.304, 1.124, 19.0], [0.878, 8.864, 12.822], [5.261, 10.442, 16.955], [8.962, 0.722, 17.682], [2.279, 3.477, 15.169], [5.182, 6.86, 17.895], [5.037, 3.755, 14.404], [8.237, 6.336, 14.711], [5.166, 10.175, 20.672], [5.59, 5.161, 16.41], [10.181, 4.894, 14.515], [3.143, 9.644, 16.674], [2.846, 10.169, 14.446], [8.962, 2.396, 14.026], [3.72, 5.319, 19.205]]}, "structure_after_r2SCAN": {"cell_angstrom": [10.5, 10.5, 30.0], "elements": "O O O O O Si O Si O O O O Si O Si O Si O Si O O O O Si O Si Si Si O Si O O O Si O Si Si O Si Si O O Si O O Si O Si O O O O O O O Si Si O O O O Si O O O O O O Si O O Si O Hf O O O O Hf Hf O O Hf O O Hf O O Hf O Hf O O O O O Hf O Hf O O O O O O O Hf O O O Hf Hf Hf O O Hf O Hf Hf O O O Hf Hf Hf O O O O O O Hf Hf Hf O O Hf O O O O O O Hf O O O O O Y Ac O Ac O Ac Ac Ac O O O Y O Ac O", "tags": "00010111010101100110000000010110111000000010110111001100010111111011110112222121121122112121222212112222122121122112121222111122211211121111121211111111111111111111", "positions_angstrom": [[1.98, 3.914, 8.196], [7.871, 2.614, 8.314], [5.545, 5.747, 6.818], [5.303, 8.153, 10.668], [4.013, 0.08, 6.238], [2.577, 2.206, 11.488], [1.998, 7.469, 14.88], [8.671, 9.404, 13.901], [9.98, 6.447, 5.436], [5.68, 4.415, 10.939], [4.756, 4.007, 8.585], [7.524, 1.087, 15.446], [0.583, 4.335, 8.925], [7.294, 9.691, 10.016], [4.198, 8.816, 11.598], [0.914, 9.46, 9.175], [7.845, 2.907, 6.699], [9.294, 7.999, 13.303], [2.146, 10.336, 9.739], [8.814, 4.104, 6.177], [8.344, 1.584, 5.863], [6.611, 7.559, 8.495], [1.002, 4.284, 5.782], [5.262, 9.753, 6.854], [1.362, 9.98, 6.661], [8.335, 0.04, 6.386], [10.143, 5.045, 6.276], [8.405, 10.268, 11.1], [5.351, 8.254, 6.23], [3.566, 7.293, 14.355], [7.817, 10.189, 12.668], [2.798, 0.661, 8.489], [9.824, 9.586, 11.147], [3.956, 0.488, 13.48], [3.275, 1.839, 12.886], [9.176, 7.733, 6.074], [5.084, 4.227, 7.016], [10.095, 8.07, 7.371], [2.203, 3.553, 6.608], [0.196, 9.522, 7.726], [6.27, 3.27, 6.448], [4.989, 9.603, 8.441], [5.966, 1.081, 15.758], [9.394, 0.018, 7.641], [8.625, 1.352, 10.617], [4.361, 4.086, 10.125], [2.123, 1.965, 6.303], [1.799, 5.041, 11.408], [3.745, 2.622, 10.473], [6.929, 2.828, 12.574], [6.756, 10.362, 6.725], [8.835, 9.25, 5.457], [3.692, 7.857, 12.789], [4.662, 10.215, 12.238], [10.26, 2.956, 9.098], [2.582, 0.539, 6.89], [6.294, 7.138, 6.947], [2.91, 9.18, 10.632], [7.734, 7.048, 6.266], [3.694, 5.687, 14.263], [8.306, 3.93, 10.593], [7.099, 4.162, 11.688], [5.138, 1.132, 14.358], [1.596, 3.445, 11.827], [1.762, 0.933, 10.892], [10.331, 5.324, 7.879], [3.26, 5.158, 10.67], [0.718, 5.247, 10.229], [8.749, 2.659, 9.672], [1.535, 6.01, 12.625], [3.7, 4.014, 6.199], [6.099, 8.799, 9.41], [0.426, 2.377, 18.535], [1.884, 7.286, 22.792], [5.382, 0.603, 24.32], [0.134, 0.916, 22.494], [5.381, 3.41, 24.258], [1.571, 4.672, 20.0], [8.885, 2.035, 22.787], [7.324, 3.472, 20.13], [8.73, 5.397, 17.082], [1.882, 0.603, 24.315], [3.444, 3.596, 20.066], [7.42, 2.464, 18.413], [5.385, 8.663, 24.266], [5.385, 7.287, 22.796], [1.524, 5.066, 16.931], [0.149, 9.992, 18.836], [3.635, 9.951, 23.891], [1.967, 7.379, 20.603], [0.136, 9.953, 23.89], [9.086, 4.744, 20.108], [3.633, 0.917, 22.5], [8.884, 5.85, 24.317], [5.379, 5.849, 24.32], [7.138, 8.695, 22.315], [1.811, 0.797, 19.065], [0.134, 6.169, 22.498], [1.341, 2.701, 16.639], [7.352, 7.72, 18.507], [1.882, 5.849, 24.313], [3.633, 6.17, 22.497], [1.88, 3.41, 24.252], [7.133, 6.171, 22.504], [3.521, 10.246, 18.632], [3.627, 3.439, 22.302], [0.131, 4.699, 23.882], [7.413, -0.157, 18.961], [0.133, 8.69, 22.312], [8.875, 7.786, 20.628], [10.555, 3.344, 20.229], [3.63, 4.7, 23.884], [5.382, 2.035, 22.791], [8.882, 2.231, 20.716], [7.716, 3.768, 15.03], [7.135, 9.953, 23.896], [3.259, 2.381, 18.558], [1.882, 2.035, 22.784], [6.974, 8.873, 20.177], [1.887, 8.661, 24.261], [8.882, 3.411, 24.256], [0.129, 3.441, 22.299], [1.943, 6.105, 18.624], [7.258, 3.896, 16.926], [0.319, 8.566, 20.192], [10.595, 7.077, 18.724], [7.132, 3.444, 22.305], [7.134, 0.92, 22.506], [8.885, 8.662, 24.269], [3.07, 7.791, 18.215], [5.327, 7.547, 20.501], [7.132, 4.7, 23.889], [8.687, 6.274, 18.836], [3.632, 8.847, 20.17], [8.034, 8.909, 15.306], [8.888, 0.604, 24.317], [1.582, 5.273, 14.78], [1.847, 2.187, 20.701], [5.385, 2.682, 20.453], [10.1, 2.269, 15.993], [1.797, 0.75, 16.901], [3.642, 8.693, 22.31], [6.852, 5.005, 18.878], [8.885, 7.289, 22.797], [7.254, 5.395, 12.694], [9.958, 10.382, 14.181], [4.51, 7.953, 15.464], [1.923, 9.921, 20.594], [5.609, 2.529, 16.446], [5.466, 1.013, 18.763], [0.923, 8.72, 12.692], [5.31, 10.456, 16.707], [9.062, 0.15, 17.054], [2.281, 3.414, 15.009], [5.294, 6.729, 17.719], [5.204, 3.796, 14.201], [8.299, 6.248, 14.663], [5.287, 10.068, 20.425], [5.955, 5.208, 16.122], [10.261, 4.837, 14.349], [3.218, 9.55, 16.48], [2.899, 10.115, 14.278], [9.135, 2.379, 13.776], [3.808, 5.21, 18.976]]}, "run_times": ["melt and quench of 2 cells with the learned potential PET-MAD, 64 runs (164 atoms): 2,298 to 8,428 s each on 4 vCPUs (AMD EPYC, Intel Xeon).", "r²SCAN relaxation, 128 runs (164 atoms): 363 to 3,059 s each on 16 vCPUs (AMD EPYC, Intel Xeon).", "HSE06 single point, 4 runs (164 atoms): 1,008 to 1,417 s each on 16 vCPUs (AMD EPYC, Intel Xeon)."]}